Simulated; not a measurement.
{"formula": "MgMn5Rh6", "space_group": "Immm", "property": "plasma frequency and Fermi velocity", "method": {"name": "r²SCAN", "program": "The DFT code and BoltzTraP2 26.3.1", "known_error": "In our tests on 28 metals, its plasma frequencies missed the measured ones by 13% in the median and were mostly too high, most of all in the magnets Fe and FeSn, at 1.7 and 2.6 times the measured."}, "notes": ["BoltzTraP2 interpolated the bands from 5126 irreducible k-points. The sums over the Fermi surface are at 300 K, without spin–orbit coupling. The plasma frequency is Drude's, unscreened. All electrons are taken to have one mean free path λ, which isn't calculated. Correlations that make electrons heavier are left out.", "These are the figures of the magnetic order that is given, and can change much with that order.", "The remaining notes are on the crystal's structure and ground state.", "r²SCAN can give a metal moments that are too large, or that the real one lacks, and can choose the wrong order.", "r²SCAN's large moments on Mn made several metals' volumes over 5% too large in our tests."], "values": {"plasma_frequency_eV": 3.34, "rms_fermi_velocity_1e5_m_per_s": 2.98, "resistivity_times_mean_free_path_1e-16_ohm_m2": 15.2, "lowest_plasma_frequency_eV": 1.87, "highest_plasma_frequency_eV": 4.45, "resistivity_times_mean_free_path_along_best_axis_1e-16_ohm_m2": 8.92, "resistivity_times_mean_free_path_along_worst_axis_1e-16_ohm_m2": 41.6}, "structure": {"cell": {"a": 4.268, "b": 6.141, "c": 12.867}, "sites": [["Mg", "2a", 0, 0, 0], ["Mn", "2d", 0.5, 0, 0.5], ["Mn", "4i", 0, 0, 0.3342], ["Mn", "4j", 0.5, 0, 0.1645], ["Rh", "4h", 0, 0.2453, 0.5], ["Rh", "8l", 0, 0.2534, 0.1699]], "relaxed_in": "r²SCAN", "starting_structure": "a calculated one from the Alexandria database"}, "ground_state": {"method": "r²SCAN", "program": "dft", "energy_above_hull_meV_per_atom": 0, "magnetic_order": "antiferromagnetic"}, "notes_on_the_results": {"notes": ["The plasma frequency is 4.45 eV along b, 3.19 along a and 1.87 along c, with a root mean square of 3.34. On their own k-mesh, these sums have 0.67 states per eV and atom at the Fermi level.", "The resistivity times λ is 8.92 × 10⁻¹⁶ Ω m² along b, 16.5 along a and 41.6 along c, with a harmonic mean of 15.2."]}, "run_times": {"this_property": ["r²SCAN single point with band energies, 48 runs (24 atoms, 288 k-points, spin-polarised): from 57 s (bands at 160 k-points) to 4.9 min (bands at 236 k-points) on 16 vCPUs, summing to 2.2 h.", "BoltzTraP2, band interpolation and Boltzmann transport, 5 runs (24 atoms, 30 bands): from 6 s (50 irreducible k-points) to 29 s (1,881 irreducible k-points) on 4 vCPUs (AMD EPYC), summing to 58 s.", "BoltzTraP2, band interpolation and Boltzmann transport (24 atoms, 30 bands, 5,126 irreducible k-points): 99 s on 32 vCPUs (Intel Xeon).", "Together these used 35 vCPU-hours."]}}